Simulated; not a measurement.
{"formula": "CaMg3SiN4", "space_group": "I4_1/a", "property": "point defect", "of": {"defect": "C on N's site", "site": ["N", "16f", 0.0539, 0.4289, 0.699]}, "method": {"name": "r²SCAN supercell at one k-point, searched from several starting structures in PBEsol, corrected for its size, and set against HSE06's band edges", "program": "VASP 6.6.1, with our DFT code for the band edges and the permittivity, and pydefect 0.10.1 for the correction", "known_error": "Twenty-four acceptors' levels were 0.26 eV from measured ones on average, and mostly too deep; formation energies were 0.5 eV off for Schottky and Frenkel pairs, nearly all in halides, and a like calculation of neutral oxygen vacancies was 0.8 eV off."}, "notes": ["Each charge's spin was chosen at a k-point that splits degenerate levels, and in PBEsol unless another came close there, so a higher one may be the true one. Only the nearest neighbours are listed, so longer bonds may be left out. HSE06 often makes so wide a gap too narrow, by a few tenths of an eV or, in the widest, by over 2 eV, so levels may lie further from one edge or both than is given, and one just inside the true gap may be missed. The edges' error also passes into the formation energies of charged states, and of those with a shallow or localised carrier.", "The remaining notes are on the crystal's structure and ground state.", "The gap in r²SCAN is typically 20 to 30% too narrow, by our tests."], "structure": {"origin_choice": 2, "cell": {"a": 11.376, "c": 13.413}, "sites": [["Ca", "16f", 0.2255, 0.0148, 0.4037], ["Mg", "16f", 0.0067, 0.3841, 0.3221], ["Mg", "16f", 0.0155, 0.0886, 0.0605], ["Mg", "16f", 0.0294, 0.094, 0.5612], ["Si", "16f", 0.0399, 0.0693, 0.8032], ["N", "16f", 0.0398, 0.3992, 0.9137], ["N", "16f", 0.0539, 0.4289, 0.699], ["N", "16f", 0.0877, 0.4226, 0.1843], ["N", "16f", 0.0992, 0.42, 0.4537]], "relaxed_in": "r²SCAN", "starting_structure": "a measured one from the Crystallography Open Database"}, "values": {"host_band_gap_eV": 3.7, "stable_charges": [1, 0, -1], "transition_levels": [{"charges": "+1/0", "above_valence_band_eV": 0.95, "below_conduction_band_eV": 2.76}, {"charges": "0/-1", "above_valence_band_eV": 1.66, "below_conduction_band_eV": 2.04}], "formation_energy_with_fermi_level_at_valence_band_top_eV": {"+1": 0.81, "0": 1.76, "-1": 3.42}, "formation_energy_with_fermi_level_in_mid_gap_eV": 1.57, "growth_for_these_energies": {"favours_the_defect": "most", "chemical_potentials_from_elements_at_0_K_eV": {"C": 0.0, "N": -2.31}, "in_equilibrium_with": ["elemental C", "elemental Mg", "solid MgSiN₂ from the Materials Project", "solid Ca₂C₃ from our own calculations"]}, "unpaired_electrons": {"+1": 2, "0": 1, "-1": 0}, "capture_of_a_carrier": {"charge_before": 0, "captures": "electron", "zero_phonon_line_eV": 2.04, "relaxation_energy_eV": 0.76, "mean_phonon_energy_meV": 68, "huang_rhys_factor": 11.2, "classical_barrier_to_nonradiative_capture_eV": 0.55, "emission_peak_if_radiative_eV": 1.29, "emission_width_at_300_K_eV": 0.57}}, "ground_state": {"method": "r²SCAN", "program": "our DFT code", "energy_above_hull_meV_per_atom": 0, "magnetic_order": "none"}, "notes_on_the_results": {"notes": ["Charges from +1 to −1 were calculated, in a supercell of 72 atoms whose images lie 10.5 Å apart. There, at one mean-value k-point, away from Γ, VASP relaxed eleven defect structures with PBEsol, and then, with r²SCAN, the best at each charge that the defect held. A relaxation stops, often at its first step in the second functional, once it is predicted to gain under 4 meV more in the first or 8 meV in the second, and that gain is counted. One that runs out of steps may have up to 50 meV left. The size correction (after Kumagai and Oba) uses a static permittivity of 12.6 to 15.0 by axis. Of three sites it is on the one that is lowest at a charge of −1, by 0.19 and 0.20 eV in PBEsol. Its other charges were started only there, and on another site its levels may differ. Of the four sites that N has, only three were calculated.", "Aligned by the mean electrostatic potential, HSE06's valence-band top lies 0.58 eV below r²SCAN's, and its conduction-band bottom 0.02 eV above r²SCAN's, whose gap is 3.10 eV with the supercell's settings. Unless it is said below, a deep level stays put while those edges move, so its depth changes by that edge's shift.", "At a charge of −1, it has 1 Si at 1.81 Å, 3 Mg at 2.09 to 2.22 Å and 1 Ca at 2.52 Å, where N had 1 Si at 1.76 Å, 3 Mg at 2.06 to 2.25 Å and 1 Ca at 2.58 Å. At a charge of 0, with one unpaired electron and 55% of the atoms' spin on one C, it has 1 Si at 1.84 Å, 3 Mg at 2.13 to 2.29 Å and 1 Ca at 2.61 Å, where N had 1 Si at 1.76 Å, 3 Mg at 2.06 to 2.25 Å and 1 Ca at 2.58 Å. At a charge of +1, with two unpaired electrons and 55% of the atoms' spin on one C, it has 1 Si at 1.86 Å, 3 Mg at 2.17 to 2.44 Å and 1 Ca at 2.77 Å, where N had 1 Si at 1.76 Å, 3 Mg at 2.06 to 2.25 Å and 1 Ca at 2.58 Å.", "At a charge of 0 the defect can capture an electron from the conduction-band bottom, which frees 2.04 eV. The atoms then move, by 1.5 amu^½ Å in mass-weighted distance, and give 0.76 eV to phonons, so the emission peaks at 1.29 eV. Of that relaxation, 0.30 eV is the correction for the cell's size, mostly for the ions' polarisation beyond it. The motion and its forces are only those within the cell. By the forces that set off that motion, the phonons' mean energy is 68 meV, and so the Huang–Rhys factor is 11. That makes the band 0.53 eV wide at half its height in the cold, and 0.57 eV at 300 K. The two states' parabolas cross 0.55 eV up, which is the classical barrier to capture without light. Any error in HSE06's gap passes into these energies. Stiff modes rule the phonons' mean energy, so the Huang–Rhys factor is a lower bound. In our tests in GaN, this method's emission peaks were 0.15 to 0.9 eV too low.", "N₂ is taken as no richer than at 1000 K and 1 bar, and all else is at 0 K. With the Fermi level less than 0.28 eV below the conduction-band bottom its energy is below zero, so it would form until it had pushed the Fermi level back."]}, "run_times": {"this_property": ["Our DFT code, r²SCAN single point (72 atoms, 16 k-points): 9 s on 16 vCPUs (AMD EPYC).", "Our DFT code, HSE06 single point with band energies (72 atoms, 2×2×2 k-mesh, bands at 1 k-point): 2.9 min on 32 vCPUs (AMD EPYC).", "Our DFT code, r²SCAN single point with band energies (72 atoms, 3×3×3 k-mesh, bands at 4 k-points): 15 s on 16 vCPUs (AMD EPYC).", "Our DFT code, r²SCAN DFPT Γ-point phonons, permittivity and Born charges with their ground state (72 atoms, 16 k-points, further k-points of its own for the field's response): 6.1 min on 16 vCPUs (AMD EPYC).", "pydefect, finite-size charge corrections, 13 runs: 2 s each on 4 vCPUs (AMD EPYC), summing to 26 s.", "Its runs, timed or not, include those on the perfect crystal, and any on an element, but not those behind its hull of competing phases."]}}